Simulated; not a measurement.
{"formula": "AlP3", "space_group": "R-3m", "property": "band gap", "method": {"name": "HSE06, without phonons or spin–orbit coupling", "program": "dft", "known_error": "In our tests HSE06 closed several narrow gaps, of up to 0.3 eV, and an optical one of 0.75 eV. A zero can also be false where the real crystal has a lower symmetry."}, "values": {"band_gap_eV": 0.0}, "structure": {"cell": {"a": 7.141, "c": 9.307}, "sites": [["Al", "6c", 0, 0, 0.2353], ["P", "18h", 0.1557, 0.8443, 0.5574]], "relaxed_in": "r²SCAN", "starting_structure": "a calculated one from the Alexandria database"}, "ground_state": {"method": "r²SCAN", "program": "dft", "energy_above_hull_meV_per_atom": 135, "band_gap_eV": 0.0, "magnetic_order": "none"}, "notes_on_the_results": {"notes": ["The valence and conduction bands overlap, by at least 0.29 eV."]}, "run_times": {"this_property": ["HSE06 single point with band energies (8 atoms, 108 k-points, bands at 3 k-points): 8 s on 16 vCPUs (Intel Xeon)."]}}